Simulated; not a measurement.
{"formula": "K5Nb(CN)8", "space_group": "I-4", "property": "lattice thermal conductivity", "of": {"temperature_K": 300}, "method": {"name": "harmonic phonons by finite displacements in r²SCAN", "program": "Our DFT code for the forces and phonopy 4.13 for the interpolation, with our own scripts for the force constants and sums", "known_error": "In our tests of r²SCAN, 11 of 136 crystals with a measured structure had an imaginary mode, and in 7 crystals whose lowest mode was at 20i to 73i cm⁻¹, VASP's lay within 9 cm⁻¹ of it."}, "notes": ["Wavevectors q are in the reciprocal axes of the conventional cell.", "The remaining notes are on the crystal's structure and ground state.", "The gap in r²SCAN is typically 20 to 30% too narrow, by our tests."], "values": {"conductivity_W_per_m_K": null}, "structure": {"cell": {"a": 9.197, "c": 9.091}, "sites": [["K", "2a", 0, 0, 0], ["K", "8g", 0.1283, 0.2313, 0.6447], ["Nb", "2c", 0, 0.5, 0.25], ["C", "8g", 0.0341, 0.364, 0.0465], ["C", "8g", 0.0651, 0.274, 0.3077], ["N", "8g", 0.0471, 0.2963, 0.9387], ["N", "8g", 0.1006, 0.1536, 0.3303]], "relaxed_in": "r²SCAN", "starting_structure": "a measured one from the Crystallography Open Database"}, "ground_state": {"method": "r²SCAN", "program": "our DFT code", "energy_above_hull_meV_per_atom": 141, "magnetic_order": "none"}, "notes_on_the_results": {"notes": ["No conductivity was calculated, since the Boltzmann equation needs every phonon to be real.", "There are imaginary modes at 4 of the 4 wavevectors that were calculated. The lowest calculated mode is 19i cm⁻¹ at q = (1/2, 1/2, 0). It has 89% of its kinetic energy on K, and moves the atoms mostly along c. K moves furthest. So the crystal would probably distort at 0 K, unless zero-point motion prevents it. Heat can make such a structure stable, which harmonic phonons can't show."]}, "run_times": {"this_property": ["Our DFT code, r²SCAN single point (22 atoms, 4×4×4 k-mesh): 23 s on 4 vCPUs (AMD EPYC).", "Our DFT code, r²SCAN single point, 150 runs: from 8 s (22 atoms, 4×4×4 k-mesh) to 33 s (44 atoms, 32 k-points) on 16 vCPUs (AMD EPYC), summing to 53 min.", "Our DFT code, r²SCAN DFPT permittivity and Born charges with their ground state (22 atoms, 45 k-points, further k-points of its own for the field's response): 16 s on 16 vCPUs (AMD EPYC).", "phonopy, phonon spectrum and thermal properties from given force constants (22 atoms): 4 s on 4 vCPUs (AMD EPYC).", "phonopy, phonon density of states from given force constants (22 atoms): 2 s on 4 vCPUs (AMD EPYC).", "Together these used 14 vCPU-hours."]}}